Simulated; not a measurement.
{"formula": "K3Sc3SnSe8", "space_group": "R-3m", "property": "electric field gradients and quadrupole couplings", "method": {"name": "r²SCAN+rVV10", "program": "dft", "known_error": "In our tests on 74 crystals, 83 quadrupole couplings of various elements lay typically 10% from the measured ones, and within 25% four times in five, though small ones can be far off."}, "notes": ["The gradients are for atoms at rest. Vzz is the tensor's principal value of largest size. A coupling is the size of eQVzz/h, for the isotope's tabulated quadrupole moment Q (Stone, IAEA, INDC(NDS)-0833, 2021). A site's number counts its element's sites in the structure's order.", "Spin–orbit coupling is left out, which can move the gradients at and beside Sn. In our tests it moved some heavy elements' by next to nothing, and Bi's in Bi₂Se₃ by over half.", "The remaining notes are on the crystal's structure and ground state.", "The ground state's two gaps alone don't show whether spin–orbit coupling has inverted the bands.", "With spin–orbit coupling a gap in r²SCAN+rVV10 is usually too narrow, unless the bands are inverted, so it needn't be nearer the real one than the gap without."], "caution": "The crystal's structure or ground state is in some doubt; see the notes after the results.", "values": {"sites": {"K": {"Vzz_1e21_V_per_m2": -2.02, "asymmetry": 0.48, "isotope": "39K", "quadrupole_coupling_size_MHz": 2.95, "highest_NQR_line_MHz": 1.53}, "Sc": {"Vzz_1e21_V_per_m2": 0.27, "asymmetry": 0.57, "Vzz_axis": "at 81° to its shortest bond (to Se)", "isotope": "45Sc", "quadrupole_coupling_size_MHz": 1.45, "highest_NQR_line_MHz": 0.299}, "Sn": {"Vzz_1e21_V_per_m2": -1.78, "asymmetry": 0.0}, "Se1": {"Vzz_1e21_V_per_m2": -0.136, "asymmetry": 0.0}, "Se2": {"Vzz_1e21_V_per_m2": 19.2, "asymmetry": 0.02}}}, "structure": {"cell": {"a": 7.857, "c": 22.98}, "sites": [["K", "9d", 0.5, 0, 0.5], ["Sc", "9e", 0.5, 0, 0], ["Sn", "3a", 0, 0, 0], ["Se", "6c", 0, 0, 0.2681], ["Se", "18h", 0.1662, 0.8338, 0.6008]], "relaxed_in": "r²SCAN+rVV10", "starting_structure": "a calculated one from the Alexandria database"}, "ground_state": {"method": "r²SCAN+rVV10", "program": "dft", "energy_above_hull_meV_per_atom": 10, "magnetic_order": "none"}, "notes_on_the_results": {"notes": ["The remaining notes are on the crystal's structure and ground state.", "In r²SCAN+rVV10, a gap as narrow as this crystal's is often half the real one, or less."]}, "run_times": {"this_property": ["r²SCAN+rVV10 single point with electric field gradients (15 atoms, 100 k-points): 47 s on 4 vCPUs (Intel Xeon)."]}}